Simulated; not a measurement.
{"formula": "Mg5In3", "space_group": "Fmmm", "property": "relaxed structure and formation energy", "method": {"name": "r²SCAN", "program": "dft", "known_error": "On alloys and other crystals with few anions or none in our tests, it missed measured formation enthalpies by 0.05 eV per atom and volumes by 1.5% on average. Its competing phases and elements may have used one too. Put on one zero, their energies agreed within 0.13 meV per atom in nine of ten, but about one magnetic run in fifty ended in another state."}, "notes": ["A learned potential took the relaxation's first steps, and DFT finished it. No distortion of lower symmetry was looked for, except any that an order of spins or orbitals brings, so the crystal may be unstable against one.", "The hull is built from a list of measured and predicted phases of these elements, in the same method. Most of those were relaxed by a learned potential and then loosely by DFT, which in a few left the potential's cell as it was.", "The states at the Fermi level are averaged over about 0.1 eV.", "A label such as Mg1 counts that element's sites, in the structure's order.", "The formation energy is relative to hcp Mg and tetragonal In."], "caution": "Some of these results are doubtful; see the notes after them.", "structure": {"cell": {"a": 6.392, "b": 8.803, "c": 12.814}, "sites": [["Mg", "4a", 0, 0, 0], ["Mg", "16j", 0.25, 0.25, 0.1255], ["In", "4b", 0, 0, 0.5], ["In", "8i", 0, 0, 0.2416]], "relaxed_in": "r²SCAN", "before_relaxation": {"source": "a calculated one from the Alexandria database", "space_group": "Fmmm", "cell": {"a": 6.391, "b": 8.853, "c": 13.068}, "sites": [["Mg", "4a", 0, 0, 0], ["Mg", "16j", 0.25, 0.25, 0.1258], ["In", "4b", 0, 0, 0.5], ["In", "8i", 0, 0, 0.2422]]}}, "values": {"formation_energy_eV_per_atom": -0.122, "energy_above_hull_meV_per_atom": 10, "cohesive_energy_eV_per_atom": 2.09, "band_gap_eV": 0.0, "states_at_fermi_level_per_eV_per_atom": 0.35, "unenhanced_sommerfeld_coefficient_mJ_per_K2_per_mol_of_atoms": 0.83, "density_g_per_cm3": 4.29, "volume_Å3_per_atom": 22.53, "magnetic_order": "none", "dimensions_of_bonding": 3, "is_polar": false, "nearest_neighbours_Å": {"Mg–In": 3.1}, "neighbours": {"Mg1": "4 In (2 at 3.10 and 2 at 3.20 Å) and 8 Mg at 3.16 Å [cuboctahedron]", "Mg2": "6 In (2 at 3.10, 2 at 3.16 and 2 at 3.21 Å) and 6 Mg at 3.16 to 3.22 Å [cuboctahedron]", "In1": "10 Mg (8 at 3.16 and 2 at 3.20 Å) and 2 In at 3.31 Å [cuboctahedron]", "In2": "9 Mg (5 at 3.10 and 4 at 3.21 Å) and 3 In (2 at 3.20 and 1 at 3.31 Å) [cuboctahedron]"}, "lowest_mixture_of_other_formulas": [{"formula": "Mg2In", "space_group": "P-62m", "share_of_atoms": 0.75, "formation_energy_eV_per_atom": -0.13, "structure_is_from": "the Materials Project"}, {"formula": "MgIn", "space_group": "P4/mmm", "share_of_atoms": 0.25, "formation_energy_eV_per_atom": -0.136, "structure_is_from": "the Materials Project"}], "energy_above_that_mixture_meV_per_atom": 10}, "notes_on_the_results": {"notes": ["Learned potentials relaxed some other structures of this formula and put them higher, and DFT didn't calculate them, so one may still be lower. The nearest is in space group I4/mcm, and is estimated to lie about 55 meV per atom higher.", "The relaxed crystal is itself among the listed phases, one from Alexandria.", "No moments survive from a start with parallel spins."]}, "run_times": {"relaxation_and_ground_state": ["The learned potential PET-MAD, first guess at the structure, which DFT may not use (8 atoms): 9 s on 4 vCPUs (AMD EPYC).", "r²SCAN single point, 4 runs (8 atoms): from 10 s (189 k-points, light settings) to 24 s (189 k-points, spin-polarised, light settings) on 4 vCPUs, summing to 60 s.", "r²SCAN relaxation (8 atoms, 192 k-points, 5 steps): 25 s on 16 vCPUs (Intel Xeon).", "r²SCAN relaxation (8 atoms, 480 k-points, 4 steps): 17 s on 4 vCPUs (Intel Xeon 6975P-C).", "r²SCAN single point with band energies (8 atoms, 245 k-points, bands at 195 k-points): 23 s on 4 vCPUs (Intel Xeon 6975P-C).", "Together these used 14 vCPU-minutes."]}}